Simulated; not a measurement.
{"formula": "CaF2", "space_group": "Fm-3m", "property": "a first look at the phonon spectrum and its stability", "method": {"name": "harmonic phonons in a learned potential, starting from the crystal as relaxed in r²SCAN", "program": "the learned potential PET-OMat", "settings": {"potential": "PET-OMat"}, "run_in": "PET-OMat", "by_quantity": ["standard entropy: PET-OMat, harmonic, on a structure that the potential relaxed and DFT didn't, at 298 K", "heat capacity: PET-OMat, harmonic, at constant volume, on a structure that the potential relaxed and DFT didn't, at 298 K", "highest phonon at Γ without LO–TO splitting: PET-OMat, harmonic, on a structure that the potential relaxed and DFT didn't"], "in_general": "The potential, and not DFT, relaxes the crystal. Force constants come from moving each atom in a supercell. A potential has no electric fields or spins, so the LO–TO splitting is missing. In PET-MAD, 14 of 217 non-magnetic crystals known at room temperature have imaginary modes, and nine in ten of the stable ones' entropies lie within 8% of measured ones (CRC Handbook; Robie and Hemingway, 1995). The potential gives the forces, and no DFT is run. Our own scripts relax the crystal, and find the force constants and frequencies at the calculated wavevectors. phonopy interpolates, and the scripts sum over its modes."}, "notes": ["Dispersion: every mode's frequency in cm⁻¹ along three lines from Γ, in the reciprocal axes of the conventional cell, up to the wave that doubles the primitive cell. A point with * is interpolated."], "structure": {"cell": {"a": 5.439}, "sites": [["Ca", "4a", 0, 0, 0], ["F", "8c", 0.25, 0.25, 0.25]], "relaxed_in": "r²SCAN", "starting_structure": "a measured one from the Crystallography Open Database"}, "values": {"has_no_imaginary_phonon_by_a_learned_potential": true, "lowest_optical_phonon_at_Γ_(negative_if_imaginary)_by_a_learned_potential_in_cm⁻¹": 235, "highest_phonon_at_Γ_without_the_LO_shift_by_a_learned_potential_in_cm⁻¹": 306, "lowest_phonon_among_the_waves_that_double_the_cell_(negative_if_imaginary)_by_a_learned_potential_in_cm⁻¹": 121, "most_imaginary_phonon_(negative_or_0_if_there_is_none)_by_a_learned_potential_in_cm⁻¹": 0, "top_of_the_phonon_spectrum_by_a_learned_potential_in_cm⁻¹": 433, "mean_phonon_frequency_by_a_learned_potential_in_cm⁻¹": 241, "ratio_of_the_lowest_phonon_gap's_upper_edge_to_its_lower_(1_if_there_is_no_gap)_by_a_learned_potential": 1, "zero-point_energy_by_a_learned_potential_in_meV_per_atom": 44.9, "vibrational_entropy_at_298_K_by_a_learned_potential_in_J/(K·mol_of_atoms)": 24.3, "harmonic_heat_capacity_at_298_K_by_a_learned_potential_in_J/(K·mol_of_atoms)": 22.1}, "notes_on_the_results": {"notes": ["Harmonic phonons in the learned potential PET-OMat, which learned PBE, from moving each atom in a supercell at least 15 Å across. The potential itself relaxed the crystal, to 13.98 Å³ per atom, and every value here is for that structure, which DFT didn't relax. The potential has no electric fields, so a polar insulator's LO–TO splitting is missing, and the top of its spectrum may be too low.", "Stability: no mode is imaginary at the wavevectors that were calculated, and the interpolation finds none between them, though it can miss a weak instability to a uniform strain.", "At Γ the optical modes are at 235 (×3) and 306 (×3) cm⁻¹. The whole spectrum's top is 433 cm⁻¹.", "On the zone's boundary, where a wave doubles the cell, the lowest mode at each point is 121 cm⁻¹ at X and 139 cm⁻¹ at L. The softest has 100% of its kinetic energy on F, and moves the atoms mostly along the wavevector. F moves furthest.", "The spectrum has no gap wider than 6 cm⁻¹.", "The mean frequency is 241 cm⁻¹. By element it is 214 for Ca and 255 for F. At 298 K the root-mean-square displacement along one axis is 0.084 Å for Ca and 0.101 Å for F.", "The zero-point energy is 44.9 meV per atom, and the vibrational free energy, with it, is 12 meV per atom at 298 K, −93 at 600 K and −289 at 1000 K. At 298 K the entropy is 24.3 and the heat capacity at constant volume 22.1 J/(K·mol of atoms), which is 89% of 3R. These leave out anharmonicity, thermal expansion and any part of the electrons or spins.", "Along (ζ, 0, 0), ζ = 0: 0 (×3), 235 (×3), 306 (×3); ζ = 1/4*: 47 (×2), 106, 239 (×2), 289, 309 (×2), 343; ζ = 1/2: 93 (×2), 200, 220 (×2), 240, 312 (×2), 430; ζ = 3/4*: 136 (×2), 169, 193 (×2), 273, 317 (×2), 412; ζ = 1: 121, 164 (×2), 181 (×2), 309, 319 (×2), 379.", "Along (ζ, ζ, 0), ζ = 0: as above; ζ = 1/4*: 71, 83, 134, 242, 243, 289, 295, 311, 392; ζ = 1/2: 129, 144, 226, 228, 249, 251, 272, 323, 377; ζ = 3/4*: 130, 176, 193, 200, 223, 272, 305, 317, 364; ζ = 1: 121, 164 (×2), 181 (×2), 309, 319 (×2), 379.", "Along (ζ, ζ, ζ), ζ = 0: as above; ζ = 1/8*: 49 (×2), 83, 238 (×2), 302, 303 (×2), 330; ζ = 1/4: 96 (×2), 157, 240 (×2), 293 (×2), 297, 421; ζ = 3/8*: 128 (×2), 214, 244 (×2), 280 (×2), 292, 404; ζ = 1/2: 139 (×2), 239, 261 (×2), 262 (×2), 321, 337."]}, "run_times": {"this_calculation": ["The learned potential PET-OMat, relaxation, and finite-displacement phonons in a supercell (192 atoms, 18 displacements): 19 s on 4 vCPUs (AMD EPYC).", "phonopy, phonon spectrum and thermal properties from given force constants (3 atoms): 2 s on 4 vCPUs (Intel Xeon).", "phonopy, phonon dispersion from given force constants (3 atoms): 2 s on 4 vCPUs (Intel Xeon).", "Together these used 92 vCPU-seconds."]}}